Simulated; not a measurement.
{"title": "PH₃(g) + H* → PH₂* + H₂(g), at a surface Si atom on H-covered Si(001)-2×1, strained by −3.0% in its plane", "sort": "exchange with a surface group", "process": "epitaxy on Si from the vapour, or its doping, pretreatment or contamination", "equation": "PH₃(g) + H* → PH₂* + H₂(g)", "surface": "H-covered Si(001)-2×1, strained by −3.0% in its plane: rows of dimers, eight to a cell. Each dangling bond bears H. The site is a surface Si atom. In the equation, * marks a group on the surface.", "molecules": ["phosphine"], "series": [{"series": "exchange with a surface group, as the strain changes (reaction: PH₃(g) + H* → PH₂* + H₂(g); crystal: Si; face: (001)-2×1; cover of the other sites: H; at a surface Si atom)", "what_changes": "the strain", "here": "strained by −3.0% in its plane"}, {"series": "exchange with a surface group, as the reaction changes (crystal: Si; face: (001)-2×1; cover of the other sites: H; strain: strained by −3.0% in its plane; at a surface Si atom)", "what_changes": "the reaction", "here": "PH₃(g) + H* → PH₂* + H₂(g)"}], "method": {"slab": "The slab has 7 atomic layers, and was built, before its strain, at the bulk's r²SCAN+rVV10 lattice constants. Its lowest two layers are held, as is the underside's ending of H. The top's reconstruction and cover were chosen, and weren't tested against others. For this record DFT relaxed all but the 64 held atoms of the slab's 160 (Si₁₁₂H₄₈), in a periodic cell of 14.91 by 14.91 Å at 90° (2.22 nm²) that is 27.5 Å high.", "dft": "Plane-wave PAW DFT in our DFT code, with a cutoff of 510 eV (around which the plane waves fade out), the single k-point (0.25, 0.25), Gaussian smearing of 0.02 eV and a dipole correction. Each gas is one molecule in a box, at the same cutoff. Structures were converged on r²SCAN+rVV10's own forces, to 0.03 eV/Å unless a doubt says otherwise, by our optimiser, in which a learned potential only chooses the next point. Each energy is then a single point with a search for lower electronic states, magnetic ones included. The values in HSE06-D3(BJ), rev-vdW-DF2, RPBE and ωB97M-V are such single points on r²SCAN+rVV10's structures, and not those methods' own minima or saddles. RPBE has no dispersion term, so can put a state that dispersion binds, as it does a large adsorbed molecule, far too high.", "search": "Paths were searched with the potential PET-MAD (PET-MAD-S 1.6, learned from r²SCAN without spin), with D3(BJ) added. From 1 choice of reacting atoms it relaxed 112 poses with the bonds half made, tried to climb from 19 of them to saddles, and drove the bonds from 10 other starts, and found 21 paths, repeats included. 4 of the lowest paths were then tried in DFT. The record gives one that runs downhill from the gas if there is one, and otherwise the lowest, preferring those without side reactions. Each saddle has a negative curvature in DFT, and was followed down on both sides. A lower path, or another reaction altogether, may exist. Any barrier between the gas and the path's start wasn't searched for in DFT.", "clusters": "A value “on a cluster” is the slab's in ωB97M-V, plus the named method's less ωB97M-V's on H13PSi4, which is cut from each structure around the reacting atoms, with H on its 8 cut bonds. A gas is its own cluster. Those runs are our DFT code's, all-electron and scalar-relativistic, with the functionals in x2c-TZVPPall with added diffuse functions, and with no counterpoise correction. CCSD(T) is on restricted Hartree–Fock orbitals, with a frozen core and frozen natural orbitals, in x2c-TZVPPall, and MP2 adds the step to x2c-QZVPPall with diffuse functions, without extrapolating. Whatever the cluster leaves out, such as most of a molecule's binding by dispersion, stays the hybrid's. As a test of the cut, the change from r²SCAN+rVV10 to ωB97M-V in the barrier differs by 0.04 eV between cluster and slab, or 2% of that value.", "zero_point_terms": "They are harmonic, from the vibrations of 10 atoms at and around the reacting bonds, with all the others held. Each is for r²SCAN+rVV10's own states, and needn't suit a method whose value is between others.", "warnings": "The optimiser's points go through the program's interface for dynamics, which can warn of a trajectory's energy whenever the search jumps to an unrelated structure. A real change of electronic state at a given structure shows against its single point, and is then listed as a doubt."}, "known_errors": ["This sort of step hasn't been checked against measurements. Where 17 of our saddles' energies from the gas were set against experiments, mostly for small molecules on silicon and metals, r²SCAN+rVV10 was off by 0.38 eV on average (70% of their mean size), and too low in 16. On the same structures the error was 0.30 eV (55%) in rev-vdW-DF2, 0.28 eV (51%) in RPBE.", "In 94 random steps of this kind, a second search with two to four times the tries found a path more than 0.1 eV lower, or one with no barrier, in 6, where barriers averaged 1.0 eV. Six slower ones hadn't ended, and neither search can find a mechanism that wasn't among its routes.", "On our structures, mostly of non-metals, VASP's single points repeated 133 of r²SCAN+rVV10's barriers to 0.008 eV on average (1% of their mean size), and 159 reaction energies to 0.012 eV (1%). A finer k-mesh moved such values by under 0.01 eV on average (under 1%), and by 0.17 eV at most.", "Energies are electronic ones, extrapolated to no smearing, with no zero-point, thermal or entropy terms and no spin–orbit coupling. They hold for this slab and coverage, and the slab's size wasn't varied for this case."], "reacting_bonds": {"site_and_mechanism": "the two bonds swap partners", "bonds_to_form": ["P161–Si11", "H162–H159"], "bonds_to_break": ["P161–H162", "Si11–H159"]}, "outcome": "One saddle was found on the path.", "values": [{"quantity": "barrier", "definition": "The energy of the saddle less that of the path's start.", "eV": {"r²SCAN+rVV10": 2.08, "CCSD(T) on a cluster": 2.52, "HSE06-D3(BJ)": 2.12, "rev-vdW-DF2": 2.01, "RPBE": 2.11, "ωB97M-V": 2.55}, "agreement": "The slab's 4 methods with dispersion span 0.54 eV, or 26% of r²SCAN+rVV10's value.", "zero_point_term_to_add_eV": {"r²SCAN+rVV10": -0.09}}, {"quantity": "saddle's energy from the gas", "definition": "The energy of the saddle less that of the reactants apart. It's negative where the saddle lies below the gas's level.", "eV": {"r²SCAN+rVV10": 1.92, "CCSD(T) on a cluster": 2.29, "HSE06-D3(BJ)": 1.85, "rev-vdW-DF2": 1.85, "RPBE": 2.33, "ωB97M-V": 2.31}, "agreement": "The slab's 4 methods with dispersion agree on the sign, and span 0.46 eV, or 24% of r²SCAN+rVV10's value. RPBE, without dispersion, has the same sign as r²SCAN+rVV10.", "zero_point_term_to_add_eV": {"r²SCAN+rVV10": -0.04}}, {"quantity": "reverse barrier", "definition": "The energy of the saddle less that of the path's end.", "eV": {"r²SCAN+rVV10": 2.21, "CCSD(T) on a cluster": 2.57, "HSE06-D3(BJ)": 2.24, "rev-vdW-DF2": 2.17, "RPBE": 2.3, "ωB97M-V": 2.56}, "agreement": "The slab's 4 methods with dispersion span 0.39 eV, or 18% of r²SCAN+rVV10's value.", "zero_point_term_to_add_eV": {"r²SCAN+rVV10": 0.0}}, {"quantity": "largest rise", "definition": "Each method's own largest rise from one state to a later one, between the reactants and the products, among the states that it calculated. In r²SCAN+rVV10 it's from the path's start to the saddle.", "eV": {"r²SCAN+rVV10": 2.08, "CCSD(T) on a cluster": 2.52, "HSE06-D3(BJ)": 2.12, "rev-vdW-DF2": 2.01, "RPBE": 2.33, "ωB97M-V": 2.55}, "agreement": "The slab's 4 methods with dispersion span 0.54 eV, or 26% of r²SCAN+rVV10's value.", "zero_point_term_to_add_eV": {"r²SCAN+rVV10": -0.09}}, {"quantity": "adsorption energy", "definition": "The energy of the path's start less that of the reactants apart. It's negative where the gas binds, before it reacts. Only places near the reacting sites were searched.", "eV": {"r²SCAN+rVV10": -0.16, "CCSD(T) on a cluster": -0.23, "HSE06-D3(BJ)": -0.27, "rev-vdW-DF2": -0.17, "RPBE": 0.23, "ωB97M-V": -0.23}, "agreement": "The slab's 4 methods with dispersion agree on the sign, and span 0.11 eV, or 69% of r²SCAN+rVV10's value. RPBE, without dispersion, has the opposite sign to r²SCAN+rVV10.", "zero_point_term_to_add_eV": {"r²SCAN+rVV10": 0.05}}, {"quantity": "reaction energy", "definition": "The energy of the products apart less that of the reactants apart. It's negative where the step releases energy. The surface after was relaxed from this path's end, and may not be in its lowest form.", "eV": {"r²SCAN+rVV10": -0.28, "CCSD(T) on a cluster": -0.24, "HSE06-D3(BJ)": -0.36, "rev-vdW-DF2": -0.31, "RPBE": -0.05, "ωB97M-V": -0.21}, "agreement": "The slab's 4 methods with dispersion agree on the sign, and span 0.15 eV, or 54% of r²SCAN+rVV10's value. RPBE, without dispersion, has the same sign as r²SCAN+rVV10.", "zero_point_term_to_add_eV": {"r²SCAN+rVV10": -0.1}}, {"quantity": "reaction energy before anything leaves", "definition": "The energy of the path's end less that of the reactants apart.", "eV": {"r²SCAN+rVV10": -0.28, "CCSD(T) on a cluster": -0.27, "HSE06-D3(BJ)": -0.39, "rev-vdW-DF2": -0.32, "RPBE": 0.04, "ωB97M-V": -0.25}, "agreement": "The slab's 4 methods with dispersion agree on the sign, and span 0.14 eV, or 50% of r²SCAN+rVV10's value. RPBE, without dispersion, has the opposite sign to r²SCAN+rVV10.", "zero_point_term_to_add_eV": {"r²SCAN+rVV10": -0.05}}, {"quantity": "desorption energy of what leaves", "definition": "The energy of the products apart less that of the path's end. It includes the surface's relaxation afterwards, and no barrier to it was searched for.", "eV": {"r²SCAN+rVV10": 0.01, "CCSD(T) on a cluster": 0.03, "HSE06-D3(BJ)": 0.03, "rev-vdW-DF2": 0.01, "RPBE": -0.08, "ωB97M-V": 0.03}, "agreement": "The slab's 4 methods with dispersion agree on the sign, and span 0.02 eV.", "zero_point_term_to_add_eV": {"r²SCAN+rVV10": -0.06}}], "rate_constants": {"about": "log₁₀ of rates in s⁻¹ over one saddle at one site, by harmonic transition-state theory. Each takes its method's energies, and r²SCAN+rVV10's quantum vibrations of the atoms that the zero-point terms cover, with those under 50 cm⁻¹ raised to that. The spread is that of the methods with dispersion. It isn't the whole error, since tunnelling, other paths, anharmonic motion and the other atoms' entropy are left out. None is given where a barrier is too low for the theory, or from a molecule that the method binds by under 3kT. They haven't been checked against measurements, and aren't rates of growth or etching.", "tables": [{"of": "From the gas over the saddle. It's for a free site and an ideal gas at 1 Torr, and holds while adsorbed molecules mostly desorb again. None is given where they would mostly fill the site.", "rates": [{"celsius": 400, "log10_per_second": {"r²SCAN+rVV10": -11.6, "CCSD(T) on a cluster": -14.3, "HSE06-D3(BJ)": -11.0, "rev-vdW-DF2": -11.0, "RPBE": -14.6, "ωB97M-V": -14.5}, "spread_in_decades": 3.5}, {"celsius": 600, "log10_per_second": {"r²SCAN+rVV10": -8.2, "CCSD(T) on a cluster": -10.3, "HSE06-D3(BJ)": -7.8, "rev-vdW-DF2": -7.8, "RPBE": -10.6, "ωB97M-V": -10.4}, "spread_in_decades": 2.6}, {"celsius": 800, "log10_per_second": {"r²SCAN+rVV10": -6.0, "CCSD(T) on a cluster": -7.8, "HSE06-D3(BJ)": -5.7, "rev-vdW-DF2": -5.7, "RPBE": -8.0, "ωB97M-V": -7.9}, "spread_in_decades": 2.2}, {"celsius": 1000, "log10_per_second": {"r²SCAN+rVV10": -4.5, "CCSD(T) on a cluster": -6.0, "HSE06-D3(BJ)": -4.2, "rev-vdW-DF2": -4.2, "RPBE": -6.1, "ωB97M-V": -6.1}, "spread_in_decades": 1.9}]}, {"of": "From the path's start over the saddle. The molecule can desorb instead, so this doesn't rank gases by how readily they react.", "rates": [{"celsius": 400, "log10_per_second": {"r²SCAN+rVV10": null, "CCSD(T) on a cluster": -6.4, "HSE06-D3(BJ)": -3.4, "rev-vdW-DF2": null, "RPBE": null, "ωB97M-V": -6.6}}]}]}, "states": {"about": "All of these are r²SCAN+rVV10's, unless a key names another method. An atom's number is its place in the cell, and a bonded neighbour is any atom within about 1.3 times the sum of the covalent radii, which at a saddle can be a mere contact. Energies count from the surface before the step, with any arriving gas far away. An imaginary wavenumber is from DFT's curvature along a direction that the optimiser's model gave, so its size is a lower limit. Stiff vibrations are the harmonic ones above 1300 cm⁻¹, of the atoms around the reacting bonds alone. Bader's charges are left out where their basins were doubtful, and on a slab with covalent bonds between like atoms, where their signs can mislead. Löwdin's are on another scale, and are too positive by the electrons that their orbitals miss, as their mean shows. A slab's gap and edges are those of the whole thin slab at its k-points, surface states and underside included, so they aren't the material's own. Those points omit Γ, so they can overstate even the slab's gap, and serve only to compare states. Where a molecule has no bound empty level, its LUMO is a state of its box. The dipole is the whole cell's, and is positive where its positive end is on top.", "in_order": [{"state": "the surface before the step", "is": "a minimum", "lengths_Å": {"Si11–H159": 1.49}, "stiff_vibrations_per_cm": [2159, 2165], "bonded_neighbours_Å": {"Si11": "H159 1.49, Si23 2.33, Si27 2.33, Si12 2.40", "H159": "Si11 1.49"}, "loewdin_charges_e": {"Si11": 0.15, "H159": -0.04, "mean of all atoms": 0.04}, "gap_eV": {"r²SCAN+rVV10": 1.74, "HSE06-D3(BJ)": 2.22}, "band_edges_from_the_vacuum_eV": {"r²SCAN+rVV10": {"highest_filled": -5.13, "lowest_empty": -3.39}, "HSE06-D3(BJ)": {"highest_filled": -5.39, "lowest_empty": -3.17}}, "dipole_e_Å": 0.26}, {"state": "the arriving gas", "is": "a molecule of PH₃", "lengths_Å": {"P161–H162": 1.42}, "stiff_vibrations_per_cm": [2395, 2403, 2405], "bonded_neighbours_Å": {"P161": "H162 1.42, H163 1.42, H164 1.42", "H162": "P161 1.42"}, "loewdin_charges_e": {"P161": 0.06, "H162": 0.04, "mean of all atoms": 0.05}, "homo_lumo_gap_eV": {"r²SCAN+rVV10": 6.77, "HSE06-D3(BJ)": 6.92}}, {"state": "the path's start", "is": "a minimum", "energy_eV": -0.16, "lengths_Å": {"P161–Si11": 3.88, "H162–H159": 2.66, "P161–H162": 1.42, "Si11–H159": 1.49}, "stiff_vibrations_per_cm": [2159, 2169, 2381, 2392, 2402], "bonded_neighbours_Å": {"Si11": "H159 1.49, Si27 2.33, Si23 2.33, Si12 2.39", "H159": "Si11 1.49", "P161": "H162 1.42, H163 1.42, H164 1.42", "H162": "P161 1.42"}, "loewdin_charges_e": {"Si11": 0.16, "H159": -0.06, "P161": 0.06, "H162": 0.04, "mean of all atoms": 0.04}, "gap_eV": {"r²SCAN+rVV10": 1.74, "HSE06-D3(BJ)": 2.22}, "dipole_e_Å": 0.35}, {"state": "the saddle", "is": "a saddle", "energy_eV": 1.92, "lengths_Å": {"P161–Si11": 2.36, "H162–H159": 1.25, "P161–H162": 1.54, "Si11–H159": 1.78}, "angles_deg": {"H162–P161–Si11": 79, "H159–Si11–P161": 61, "P161–H162–H159": 101, "Si11–H159–H162": 114}, "imaginary_wavenumber_per_cm": 1387, "stiff_vibrations_per_cm": [1820, 2133, 2154, 2432], "bonded_neighbours_Å": {"Si11": "H159 1.78, Si27 2.33, Si23 2.37, Si12 2.41, P161 2.36", "H159": "Si11 1.78", "P161": "H163 1.41, H164 1.46, H162 1.54, Si11 2.36", "H162": "P161 1.54"}, "loewdin_charges_e": {"Si11": 0.18, "H159": -0.13, "P161": 0.2, "H162": 0.1, "mean of all atoms": 0.04}, "gap_eV": {"r²SCAN+rVV10": 1.7, "HSE06-D3(BJ)": 2.17}, "dipole_e_Å": 0.44}, {"state": "the path's end", "is": "a minimum", "energy_eV": -0.28, "lengths_Å": {"P161–Si11": 2.28, "H162–H159": 0.74, "P161–H162": 3.11, "Si11–H159": 3.94}, "stiff_vibrations_per_cm": [2159, 2368, 2377, 4394], "bonded_neighbours_Å": {"Si11": "P161 2.28, Si23 2.33, Si27 2.33, Si12 2.40", "H159": "H162 0.74", "P161": "H163 1.42, H164 1.42, Si11 2.28", "H162": "H159 0.74"}, "loewdin_charges_e": {"Si11": 0.14, "H159": 0.02, "P161": -0.01, "H162": 0.04, "mean of all atoms": 0.04}, "gap_eV": {"r²SCAN+rVV10": 1.73, "HSE06-D3(BJ)": 2.21}, "dipole_e_Å": 0.25}, {"state": "the surface after the step", "is": "a minimum", "lengths_Å": {"P161–Si11": 2.27}, "stiff_vibrations_per_cm": [2156, 2362, 2374], "bonded_neighbours_Å": {"Si11": "P161 2.27, Si23 2.33, Si27 2.33, Si12 2.40", "P161": "H163 1.42, H164 1.42, Si11 2.27"}, "loewdin_charges_e": {"Si11": 0.14, "P161": -0.01, "mean of all atoms": 0.04}, "gap_eV": {"r²SCAN+rVV10": 1.74, "HSE06-D3(BJ)": 2.22}, "band_edges_from_the_vacuum_eV": {"r²SCAN+rVV10": {"highest_filled": -5.17, "lowest_empty": -3.43}, "HSE06-D3(BJ)": {"highest_filled": -5.43, "lowest_empty": -3.21}}, "dipole_e_Å": 0.22}, {"state": "the leaving gas", "is": "a molecule of H₂", "lengths_Å": {"H162–H159": 0.74}, "stiff_vibrations_per_cm": [4429], "bonded_neighbours_Å": {"H159": "H162 0.74", "H162": "H159 0.74"}, "loewdin_charges_e": {"H159": 0.04, "H162": 0.04, "mean of all atoms": 0.04}, "homo_lumo_gap_eV": {"r²SCAN+rVV10": 10.91, "HSE06-D3(BJ)": 11.49}}]}, "structures": {"about": "Positions in Å of the reacting groups and the atoms that hold them, with the vacuum along +z. The slab is periodic in its plane, so two bonded atoms may be printed a cell apart. The minima and saddles are r²SCAN+rVV10's.", "the path's start": "Si11 8.16 7.47 15.21; Si12 10.55 7.46 15.19; Si23 7.54 5.59 13.98; Si27 7.55 9.32 13.94; H159 7.64 7.53 16.60; P161 5.62 5.87 17.67; H162 5.56 7.18 18.22; H163 6.71 5.48 18.49; H164 4.64 5.36 18.56", "the saddle": "Si11 8.13 7.52 15.27; Si12 10.54 7.42 15.20; Si23 7.58 5.64 13.94; Si27 7.52 9.33 13.94; H159 8.29 8.55 16.72; P161 6.66 7.17 17.08; H162 7.28 8.53 17.47; H163 7.65 6.53 17.86; H164 5.61 6.21 17.41", "the path's end": "Si11 8.11 7.45 15.22; Si12 10.51 7.46 15.21; Si23 7.55 5.59 13.92; Si27 7.55 9.32 13.95; H159 9.94 9.40 18.11; P161 7.17 7.47 17.29; H162 9.30 9.40 18.48; H163 8.14 6.61 17.86; H164 6.27 6.41 17.01"}, "run_times": ["relaxations with the learned potential PET-MAD and D3(BJ) (160 atoms): 23 s on 8 vCPUs (AMD EPYC).", "search for the step's paths with the learned potential PET-MAD and D3(BJ) (164 atoms): 3,218 s on 16 vCPUs (AMD EPYC).", "r²SCAN+rVV10 relaxation in our DFT code, with the learned potential PET-MAD choosing the steps, 4 runs (160 to 164 atoms): 72 to 125 s each on 16 vCPUs (AMD EPYC, Intel Xeon).", "r²SCAN+rVV10 single point in our DFT code, with a search for lower electronic states, 7 runs (160 to 164 atoms): 154 to 353 s each on 16 vCPUs (AMD EPYC, Intel Xeon).", "r²SCAN+rVV10 relaxation of a molecule in our DFT code, with the learned potential PET-MAD choosing the steps, 3 runs (2 to 4 atoms): 12 to 35 s each on 8 vCPUs (AMD EPYC, Intel Xeon).", "r²SCAN+rVV10 single point of a molecule in our DFT code, with a search for lower electronic states, 2 runs (2 to 4 atoms): 16 to 29 s each on 8 vCPUs (AMD EPYC, Intel Xeon).", "r²SCAN+rVV10 search for saddles and their ends in our DFT code, with the learned potential PET-MAD choosing the steps (164 atoms): 1,496 s on 16 vCPUs (AMD EPYC).", "rev-vdW-DF2 single point of a molecule in our DFT code, with a search for lower electronic states, 2 runs (2 to 4 atoms): 9 to 12 s each on 8 vCPUs (AMD EPYC, Intel Xeon).", "RPBE single point of a molecule in our DFT code, with a search for lower electronic states, 2 runs (2 to 4 atoms): 6 to 12 s each on 8 vCPUs (AMD EPYC, Intel Xeon).", "HSE06-D3(BJ) single point of a molecule in our DFT code, with a search for lower electronic states, 2 runs (2 to 4 atoms): 10 to 14 s each on 8 vCPUs (AMD EPYC, Intel Xeon).", "ωB97M-V single point of a molecule in our DFT code, with a search for lower electronic states, 2 runs (2 to 4 atoms): 29 to 49 s each on 8 vCPUs (AMD EPYC, Intel Xeon).", "rev-vdW-DF2 single point in our DFT code, with a search for lower electronic states (160 atoms): 97 s on 16 vCPUs (AMD EPYC).", "RPBE single point in our DFT code, with a search for lower electronic states (160 atoms): 101 s on 16 vCPUs (AMD EPYC).", "HSE06-D3(BJ) single point in our DFT code, with a search for lower electronic states (160 atoms): 19 s on one H200.", "ωB97M-V single point in our DFT code, with a search for lower electronic states (160 atoms): 62 s on one H200.", "rev-vdW-DF2 single points on 4 structures in our DFT code, with a search for lower electronic states (164 atoms): 397 s on 16 vCPUs (AMD EPYC).", "RPBE single points on 4 structures in our DFT code, with a search for lower electronic states (164 atoms): 361 s on 16 vCPUs (AMD EPYC).", "HSE06-D3(BJ) single points on 4 structures in our DFT code, with a search for lower electronic states (164 atoms): 79 s on one H200.", "ωB97M-V single points on 4 structures in our DFT code, with a search for lower electronic states (164 atoms): 266 s on one H200.", "r²SCAN+rVV10 force constants by finite differences in our DFT code, 5 runs (160 to 164 atoms): 660 to 1,076 s each on 16 vCPUs (AMD EPYC, Intel Xeon).", "r²SCAN+rVV10 force constants by finite differences in our DFT code, 2 runs (2 to 4 atoms): 35 to 36 s each on 8 vCPUs (AMD EPYC, Intel Xeon).", "single points of a molecule or a capped cluster in HSE06-D3(BJ), ωB97M-V, r²SCAN+rVV10, in a triple-zeta basis, in our DFT code, 7 runs (2 to 18 atoms): 3 to 11 s each on 8 vCPUs (AMD EPYC).", "CCSD(T) of a molecule or a capped cluster in a triple-zeta basis, with MP2 in a quadruple-zeta one, in our DFT code, 7 runs (2 to 18 atoms): 3 to 121 s each on 8 vCPUs (AMD EPYC, Intel Xeon)."]}